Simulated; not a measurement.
{"formula": "Ag4CuF5", "space_group": "I4/m", "property": "phonon spectrum", "method": {"name": "harmonic phonons by finite displacements in r²SCAN", "program": "Our DFT code for the forces and phonopy 4.13 for the interpolation, with our own scripts for the force constants and sums", "known_error": "In our tests of r²SCAN, 11 of 136 crystals with a measured structure had an imaginary mode, and in 7 crystals whose lowest mode was at 20i to 73i cm⁻¹, VASP's lay within 9 cm⁻¹ of it."}, "notes": ["The force constants are from frozen waves at 8 distinct wavevectors, on a superlattice that is at least 7 Å across. The softest waves were calculated again with more k-points.", "Its magnetic state has less symmetry than its space group, as has any distortion that comes with it, which can split modes, and where it makes two kinds of one named point, the softer is listed.", "The electrons are smeared by 0.15 eV, which weakens any anomaly that comes from the Fermi surface.", "The zone's boundary is listed only where a wave doubles the cell.", "The k-points can move a metal's low modes far: in our tests a denser mesh raised one by half in one metal, and made a large imaginary one real in another.", "The spectrum is that of this magnetic state, and weak moments that the real metal lacks could hide an instability.", "The dispersion's lines are in the reciprocal axes of the conventional cell, and run from Γ up to the wave that doubles the primitive cell. A point with * is interpolated, which is least sure for the lowest branches, and can make a real mode imaginary. On a superlattice under 10 Å across, a low mode with * can be off by half or more, as one was in our test of HfVGe. The moments make some equivalent directions unlike. Each line is only one of those, and its indices don't say which.", "A negative frequency is an imaginary one.", "Wavevectors q are in the reciprocal axes of the conventional cell. After ≡ comes the shortest equivalent one.", "The remaining notes are on the crystal's structure and ground state.", "Without a U, r²SCAN can turn an insulating oxide or halide with moments into a metal.", "r²SCAN can give a metal moments that are too large, or that the real one lacks, and can choose the wrong order."], "caution": "Some of these results are doubtful; see the notes after them.", "values": {"has_imaginary_modes": true, "most_imaginary_frequency_cm-1": -46, "most_imaginary_at": "q = (1/2, 0, 1/2)", "highest_frequency_cm-1": 620, "optical_frequencies_at_gamma_cm-1": [44, 91, 97, 98, 100, 100, 102, 113, 122, 123, 127, 167, 187, 190, 208, 210, 219, 229, 234, 238, 241, 250, 258, 289, 304, 380, 620], "frequencies_at_zone_boundary_cm-1": {"q = (1/2, 0, 1/2)": [-46, 31, 44, 51, 62, 81, 83, 92, 97, 97, 107, 114, 126, 127, 157, 162, 175, 197, 209, 218, 221, 238, 248, 261, 281, 283, 290, 354, 388, 554], "q = (1/2, 1/2, 0)": [38, 39, 44, 70, 70, 82, 91, 95, 96, 101, 116, 120, 129, 129, 153, 153, 197, 207, 208, 212, 227, 238, 240, 247, 256, 260, 298, 307, 380, 620], "q = (0, 0, 1) ≡ (1, 0, 0)": [48, 49, 52, 53, 60, 85, 93, 96, 100, 104, 118, 131, 136, 139, 142, 145, 182, 203, 208, 210, 211, 236, 237, 245, 258, 264, 278, 307, 407, 620]}, "dispersion_cm-1": {"(ζ, 0, 0)": {"ζ = 0": [0, 0, 0, 44, 91, 97, 98, 99, 100, 102, 113, 122, 123, 127, 167, 187, 190, 208, 210, 219, 229, 234, 238, 241, 250, 258, 289, 304, 379, 620], "ζ = 1/2*": [23, 37, 43, 64, 77, 84, 84, 97, 103, 105, 114, 123, 129, 137, 155, 174, 186, 201, 209, 217, 218, 232, 238, 247, 253, 269, 281, 299, 396, 619], "ζ = 1": [48, 49, 52, 53, 60, 85, 93, 96, 100, 104, 118, 131, 136, 139, 142, 145, 182, 203, 208, 210, 211, 236, 237, 245, 258, 264, 278, 307, 407, 620]}, "(ζ, ζ, 0)": {"ζ = 0": [0, 0, 0, 44, 91, 97, 98, 99, 100, 102, 113, 122, 123, 127, 167, 187, 190, 208, 210, 219, 229, 234, 238, 241, 250, 258, 289, 304, 379, 620], "ζ = 1/4*": [23, 27, 39, 50, 82, 83, 94, 96, 100, 113, 114, 114, 128, 130, 159, 176, 193, 198, 209, 218, 230, 237, 238, 245, 252, 259, 296, 304, 380, 620], "ζ = 1/2": [38, 39, 44, 70, 70, 82, 91, 95, 96, 101, 116, 120, 129, 129, 153, 153, 197, 207, 208, 212, 227, 238, 240, 247, 256, 260, 298, 307, 380, 620]}, "(0, 0, ζ)": {"ζ = 0": [0, 0, 0, 44, 91, 97, 98, 99, 100, 102, 113, 122, 123, 127, 167, 187, 190, 208, 210, 219, 229, 234, 238, 241, 250, 258, 289, 304, 379, 620], "ζ = 1/2*": [-29, 14, 37, 55, 64, 75, 85, 88, 98, 101, 108, 111, 118, 120, 155, 171, 178, 188, 213, 215, 228, 229, 262, 264, 273, 275, 295, 355, 387, 554], "ζ = 7/12*": [-39, -28, 21, 59, 67, 75, 84, 88, 96, 105, 106, 116, 116, 121, 151, 174, 182, 186, 212, 218, 224, 230, 261, 268, 270, 276, 296, 344, 391, 561], "ζ = 1": [48, 49, 52, 53, 60, 85, 93, 96, 100, 104, 118, 131, 136, 139, 142, 145, 182, 203, 208, 210, 211, 236, 237, 245, 258, 264, 278, 307, 407, 620]}}, "density_of_states": {"bin_width_cm-1": 40, "percent_of_modes": [4, 13, 18, 13, 10, 14, 13, 5, 1, 3, 1, 0, 0, 0, 1, 1], "percent_imaginary": 2.0}, "mean_frequency_cm-1": null, "zero_point_energy_meV_per_atom": null, "vibrational_entropy_J_per_K_mol_atoms": null, "isochoric_heat_capacity_J_per_K_mol_atoms": null}, "structure": {"cell": {"a": 8.691, "c": 3.724}, "sites": [["Ag", "8h", 0.1421, 0.405, 0], ["Cu", "2a", 0, 0, 0], ["F", "2b", 0, 0, 0.5], ["F", "8h", 0.1338, 0.8049, 0]], "relaxed_in": "r²SCAN", "starting_structure": "a calculated one from the Open Quantum Materials Database"}, "ground_state": {"method": "r²SCAN", "program": "our DFT code", "energy_above_hull_meV_per_atom": 12, "magnetic_order": "antiferromagnetic"}, "notes_on_the_results": {"notes": ["There are imaginary modes at 4 of the 8 wavevectors that were calculated. The lowest calculated mode is 46i cm⁻¹ at q = (1/2, 0, 1/2). It has 80% of its kinetic energy on F and 20% on Ag. F moves furthest. So in r²SCAN the crystal would distort at 0 K, but that functional can invent such a mode in a magnetic metal. In our test it gave a stable ferromagnet (hcp Co) a mode of about 250i cm⁻¹ in two codes, where PBEsol has a real one at 266 cm⁻¹.", "The sums over the modes don't count as values, since they need every mode to be real. With every imaginary mode, which is 2.0% of all, taken as a real one of the same size, the sums over the zone give a mean frequency of 180 cm⁻¹, a zero-point energy of 33.5 meV per atom, and at 298 K an entropy of 35.3 and a heat capacity of 23.0 J/(K·mol of atoms). The lowest gap in the spectrum runs from 355 to 379 cm⁻¹.", "It's calculated as a metal, without LO–TO splitting, so if the real crystal has a gap, the top of each band of modes may be too low.", "The forces are those of its calculated antiferromagnetic order at 0 K.", "The remaining notes are on the crystal's structure and ground state.", "In its magnetic order, a distortion strains the crystal by up to 2.8% and shifts atoms by up to 0.04 Å, which is averaged out in the structure that is given."]}, "run_times": {"this_property": ["Our DFT code, r²SCAN single point, 167 runs (spin-polarised): from 37 s (20 atoms, 288 k-points) to 6.3 min (20 atoms, 768 k-points) on 16 vCPUs (AMD EPYC), summing to 6.4 h.", "Our DFT code, r²SCAN single point, 45 runs (40 atoms, 384 k-points, spin-polarised): 2.8 to 7.3 min each on 32 vCPUs (AMD EPYC), summing to 3.7 h.", "phonopy, phonon spectrum and thermal properties from given force constants (10 atoms): 2 s on 4 vCPUs (Intel Xeon).", "phonopy, phonon density of states from given force constants (10 atoms): 1 s on 4 vCPUs (Intel Xeon).", "phonopy, phonon dispersion from given force constants (10 atoms): 1 s on 4 vCPUs (Intel Xeon).", "Together these used 221 vCPU-hours."]}}